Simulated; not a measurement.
{"formula": "CaPd5P2", "space_group": "Immm", "property": "surface energy and work function", "of": {"face": "(1 0 3)", "termination": "P, with 2 Pd at 0.55 Å beneath it as cut"}, "method": {"name": "r²SCAN on a slab", "program": "dft", "known_error": "In our r²SCAN tests, work functions were 0.2 eV too low on average and up to 0.7 (37 faces of 16 crystals), and five elements' mean surface energies within 21% of measurement; compounds' are untested."}, "notes": ["The surface stress is rough: in our test on one face of a metal, it went from 0.8 to 1.9 N/m with the mesh and the thickness.", "The cut breaks 15.0 Pd–Pd (2.79 to 2.90 Å), 11.3 Pd–P (2.32 to 2.59 Å) and 3.8 Ca–P (3.11 Å) bonds per nm², for the two new faces together.", "The slab is bare and stoichiometric. A learned potential (PET-OMat) chose its cut and starting positions, from which r²SCAN relaxed it. A reconstruction may have been missed, and no other thickness was tried."], "structure": {"cell": {"a": 4.043, "b": 6.951, "c": 9.356}, "sites": [["Ca", "2a", 0, 0, 0], ["Pd", "2d", 0.5, 0, 0.5], ["Pd", "8l", 0, 0.198, 0.3452], ["P", "4j", 0.5, 0, 0.2525]], "relaxed_in": "r²SCAN", "starting_structure": "a calculated one from the Open Quantum Materials Database", "slab": {"atoms": 40, "thickness_A": 12.3, "surface_cell": {"a": 6.95, "b": 8.41, "gamma": 114.4}}}, "values": {"surface_energy_J_per_m2": 1.06, "work_function_eV": 4.5, "tensile_surface_stress_averaged_over_directions_N_per_m": 1.5, "outer_atoms_move_out_from_slab_middle_A": {"P": -0.02}}, "ground_state": {"method": "r²SCAN", "program": "dft", "energy_above_hull_meV_per_atom": 47, "magnetic_order": "none"}, "run_times": {"this_property": ["The learned potential PET-OMat, first guess at the structure, which DFT may not use (8 atoms): 12 s on 4 vCPUs (AMD EPYC).", "The learned potential PET-OMat, screening and relaxations of candidate slabs, 3 runs (at most 112 atoms): from 51 s (1 face) to 4.8 min (12 faces) on 16 vCPUs, summing to 6.7 min.", "r²SCAN relaxation in a fixed cell, 5 runs (cell with vacuum): from 63 s (48 atoms, 30 k-points, 5 steps) to 2.5 min (48 atoms, 30 k-points, 11 steps) on 16 vCPUs, summing to 7.2 min.", "r²SCAN single point, 9 runs: from 12 s (8 atoms, 1,568 k-points) to 78 s (48 atoms, 63 k-points, cell with vacuum) on 16 vCPUs, summing to 6.5 min.", "r²SCAN single point (8 atoms, 1,728 k-points): 78 s on 4 vCPUs (Intel Xeon 6975P-C).", "Together these used 5.5 vCPU-hours.", "These runs were for 5 cuts of its faces together."]}}